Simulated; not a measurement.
{"formula": "AuSn2Bi", "space_group": "R3m", "property": "optical response and colour of a metal", "method": {"name": "r²SCAN+rVV10", "program": "dft", "known_error": "In our tests on 21 metals, its reflectance near 633 nm missed the measured one by 4 percentage points in the median, but by 19 to 28 in copper, TiN and AuAl₂, and in an earlier test by 38 in VN."}, "notes": ["The spectrum is that of independent particles, without local fields or spin–orbit coupling. The free electrons' damping isn't calculated, but taken as 0.1 eV. The transitions between bands are smeared by 0.1 eV, and their lifetimes, which would smooth peaks and dips, are left out.", "A reflectance is a flat surface's at normal incidence, and the colour is that of its mirror reflection in daylight. They and ε are means over polarisations. The film is free-standing and has that mean ε, and the sunlight is AM1.5G. The sphere is far smaller than the wavelength, and a value for a range is a mean over photon energy.", "r²SCAN+rVV10 puts the filled d bands of Au too high, so any transitions from them begin too low, in a true metal by some tenths of an eV.", "The lowest plasmon is taken as the first energy at which ε₁ rises through zero with an ε₂ under 2, or under 5 if that zero is sharp. The strongest peak of energy loss can lie far higher. Over 8 eV ε₁ often grazes zero, so the plasmon can be many eV wide, and another zero could have counted. Its energy hasn't been tested against measurement."], "structure": {"cell": {"a": 4.28, "c": 20.334}, "sites": [["Au", "3a", 0, 0, 0], ["Sn", "3a", 0, 0, 0.3992], ["Sn", "3a", 0, 0, 0.5976], ["Bi", "3a", 0, 0, 0.8348]], "relaxed_in": "r²SCAN+rVV10", "starting_structure": "a calculated one from the Alexandria database"}, "values": {"unscreened_plasma_energy_of_free_electrons_eV": 7.45, "least_unscreened_plasma_energy_over_polarisations_eV": 6.33, "polarisation_of_plasmon_and_onset": "along c", "lowest_plasmon_eV": 12.37, "interband_onset_eV": null, "reflectance_percent": {"450 nm": 72, "550 nm": 75, "633 nm": 78, "650 nm": 78}, "permittivity_at_633_nm": {"ε1": -23, "ε2": 18}, "interband_ε2": {"0.5 eV": 107, "0.75 eV": 84, "1 eV": 53, "1.25 eV": 43, "1.5 eV": 28, "2 eV": 17, "3 eV": 10, "5 eV": 4.0}, "plasmonic_quality_−ε1/ε2_at_633_nm": 1.2, "colour_CIELAB": {"L*": 89, "a*": 1, "b*": 2, "C*": 3}, "sunlight_absorbed_by_an_opaque_piece_percent": 21, "daylight_through_a_10_nm_film_percent": 21, "width_of_hyperbolic_range_eV": 0.0, "absorption_of_a_small_sphere_in_water_um2_per_um3": {"400 to 700 nm": 11, "700 to 1350 nm": 2.1}, "mean_interband_ε2_from_800_to_2500_nm": 61}, "ground_state": {"method": "r²SCAN+rVV10", "program": "dft", "energy_above_hull_meV_per_atom": 103, "magnetic_order": "none"}, "notes_on_the_results": {"notes": ["The free electrons' plasma energy is 7.45 eV (6.3 across c and 9.3 along c). The plasmon is given for light polarised along c, where the crystal conducts best. With the transitions between bands, the lowest plasmon lies at 12.37 eV, where that polarisation's ε₁ rises through zero and ε₂, with the free electrons' part, is 0.81.", "Up to 8 eV, the mean ε₂ of the transitions between bands has a local peak of 108 at 0.5 eV. For light polarised along c, the ε₂ of the transitions between bands is already over 1 at 0.3 eV, the lowest energy that is looked at, so no onset is given. A clear window, in which it stays under 1 just above the plasmon, is looked for only where the plasmon lies under 5 eV.", "At 633 nm, by axis, ε is −17 + 22i across c and −35 + 12i along c. Depending on the polarisation, it reflects 72% across c and 90% along c, a contrast of 18 points.", "The absorption of a small sphere of it in water has no strong, clear peak between 0.5 and 5 eV, but rises to 126 μm² per μm³ by 5 eV. The sphere's plasmon needs ε₁ near −3.5 and a small ε₂."]}, "run_times": {"this_property": ["r²SCAN+rVV10 single point with independent-particle optics (4 atoms, 675 k-points, 63 bands, k·p interpolation between the k-points): 76 s on 4 vCPUs (Intel Xeon)."]}}